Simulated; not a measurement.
{"series": "AlN with 6 X on cation sites and 6 Sn on cation sites, in a cell of 48 formula units, stress-free", "what_changes": "the element X", "about": "These values are gathered from the members' own records, and the series may have further members that aren't given here. A pair of members is compared in the methods that have both. The methods disagree on it if two put it in opposite orders, each by more than any stated margin, and it's otherwise too close to tell if one is within that margin. Signs are counted likewise. A percentage is null where the mean size is within the margin. Agreement between methods doesn't show that they're right.", "quantities": [{"quantity": "the rock salt phase's energy over the wurtzite phase's, in meV per formula unit", "methods_and_checks": ["DFT, from structures that the learned potential PET-MAD proposed. Each semilocal functional has its own relaxations, and any other method is a single point on those of r²SCAN+rVV10. Rock salt's cations are always quasi-random. The nearest checks against measurements follow, for r²SCAN+rVV10. The dopant's share past which rock salt is lower than wurtzite, against where it first appears in films: 33% off on 4 values (mark 25%). This missed our marks. It's 49% against 35 to 40% in AlScN, 37% against 58% in ZnMgO, and 19% against 30% in AlCrN."], "members": [{"member": "Be", "r²SCAN+rVV10": 384.2, "r²SCAN": 421.5, "PBEsol": 310.4, "LDA": 302.7, "HSE06": 385.5}, {"member": "Mg", "r²SCAN+rVV10": 287.6, "r²SCAN": 331.4, "PBEsol": 217.7, "LDA": 205.0, "HSE06": 295.9}, {"member": "Ca", "r²SCAN+rVV10": 343.1, "r²SCAN": 387.6, "PBEsol": 261.7, "LDA": 248.6, "HSE06": 358.8}, {"member": "Sr", "note": "No value, as the rock salt phase distorted past our own limit of 0.40 Å rms."}, {"member": "Zn", "r²SCAN+rVV10": 397.6, "r²SCAN": 442.6, "PBEsol": 328.1, "LDA": 322.8, "HSE06": 406.5}], "agreement": {"margin": 2.0, "all methods": {"on_each_member's_sign": {"agree": 4, "disagree": 0}, "on_each_pair's_order": {"agree": 6, "disagree": 0}}, "r²SCAN against r²SCAN+rVV10": {"on_each_member's_sign": {"agree": 4, "disagree": 0}, "on_each_pair's_order": {"agree": 6, "disagree": 0}, "mean_difference": 42.6, "mean_absolute_difference_as_percent_of_the_mean_size": 12.1, "mean_absolute_difference_in_changes_between_members_as_percent_of_their_mean_size": 6.4}, "PBEsol against r²SCAN+rVV10": {"on_each_member's_sign": {"agree": 4, "disagree": 0}, "on_each_pair's_order": {"agree": 6, "disagree": 0}, "mean_difference": -73.7, "mean_absolute_difference_as_percent_of_the_mean_size": 20.9, "mean_absolute_difference_in_changes_between_members_as_percent_of_their_mean_size": 10.7}, "LDA against r²SCAN+rVV10": {"on_each_member's_sign": {"agree": 4, "disagree": 0}, "on_each_pair's_order": {"agree": 6, "disagree": 0}, "mean_difference": -83.4, "mean_absolute_difference_as_percent_of_the_mean_size": 23.6, "mean_absolute_difference_in_changes_between_members_as_percent_of_their_mean_size": 16.2}, "HSE06 against r²SCAN+rVV10": {"on_each_member's_sign": {"agree": 4, "disagree": 0}, "on_each_pair's_order": {"agree": 6, "disagree": 0}, "mean_difference": 8.55, "mean_absolute_difference_as_percent_of_the_mean_size": 2.4, "mean_absolute_difference_in_changes_between_members_as_percent_of_their_mean_size": 11.8}}}, {"quantity": "the wurtzite phase's gap, in eV", "methods_and_checks": ["DFT, from structures that the learned potential PET-MAD proposed. Each semilocal functional has its own relaxations, and any other method is a single point on those of r²SCAN+rVV10. The gap counts a defect's level. The nearest checks against measurements follow. The HSE06 gap, against AlScN, AlBN, AlYN and ZnMgO films: 12% off on 13 values (mark 10%); the changes are 39% off; 7 of 8 go the right way. This missed our marks."], "members": [{"member": "Be", "r²SCAN+rVV10": 2.55, "r²SCAN": 2.56, "PBEsol": 2.03, "LDA": 2.15, "HSE06": 3.39}, {"member": "Mg", "r²SCAN+rVV10": 2.01, "r²SCAN": 2.01, "PBEsol": 1.53, "LDA": 1.66, "HSE06": 2.85}, {"member": "Ca", "r²SCAN+rVV10": 1.51, "r²SCAN": 1.52, "PBEsol": 1.09, "LDA": 1.23, "HSE06": 2.32}, {"member": "Sr", "r²SCAN+rVV10": 1.12, "r²SCAN": 1.13, "PBEsol": 0.73, "LDA": 0.86, "HSE06": 1.91}, {"member": "Zn", "r²SCAN+rVV10": 1.77, "r²SCAN": 1.78, "PBEsol": 1.34, "LDA": 1.46, "HSE06": 2.65}], "agreement": {"margin": 0.03, "all methods": {"on_each_member's_sign": {"agree": 5, "disagree": 0}, "on_each_pair's_order": {"agree": 10, "disagree": 0}}, "r²SCAN against r²SCAN+rVV10": {"on_each_member's_sign": {"agree": 5, "disagree": 0}, "on_each_pair's_order": {"agree": 10, "disagree": 0}, "mean_difference": 0.008, "mean_absolute_difference_as_percent_of_the_mean_size": 0.4, "mean_absolute_difference_in_changes_between_members_as_percent_of_their_mean_size": 0.6}, "PBEsol against r²SCAN+rVV10": {"on_each_member's_sign": {"agree": 5, "disagree": 0}, "on_each_pair's_order": {"agree": 10, "disagree": 0}, "mean_difference": -0.448, "mean_absolute_difference_as_percent_of_the_mean_size": 25.0, "mean_absolute_difference_in_changes_between_members_as_percent_of_their_mean_size": 9.5}, "LDA against r²SCAN+rVV10": {"on_each_member's_sign": {"agree": 5, "disagree": 0}, "on_each_pair's_order": {"agree": 10, "disagree": 0}, "mean_difference": -0.32, "mean_absolute_difference_as_percent_of_the_mean_size": 17.9, "mean_absolute_difference_in_changes_between_members_as_percent_of_their_mean_size": 10.4}, "HSE06 against r²SCAN+rVV10": {"on_each_member's_sign": {"agree": 5, "disagree": 0}, "on_each_pair's_order": {"agree": 10, "disagree": 0}, "mean_difference": 0.832, "mean_absolute_difference_as_percent_of_the_mean_size": 46.4, "mean_absolute_difference_in_changes_between_members_as_percent_of_their_mean_size": 6.3}}}, {"quantity": "the barrier to uniform reversal by the layered hexagonal structure, in meV per formula unit", "methods_and_checks": ["DFT, from structures that the learned potential PET-MAD proposed. Each semilocal functional has its own relaxations, and any other method is a single point on those of r²SCAN+rVV10. A barrier is its top over the starting state, so it leaves out the larger climb from any lower structure on the way. Barriers have no measured values. The nearest checks against measurements follow, for r²SCAN+rVV10. The steepest slope of a uniform reversal's energy against its polarisation, in stress-free cells, against alloy films' coercive fields: 4.0 times as large on 9 values (mark 50%). This missed our marks. In clamped AlScN it's 6 times. Films switch by nuclei and moving walls. That slope's relative changes, against those of coercive fields: the changes are 39% off; 12 of 14 go the right way. This met our marks."], "members": [{"member": "Be", "r²SCAN+rVV10": 275.3, "r²SCAN": 282.4, "PBEsol": 247.2, "LDA": 250.6, "HSE06": 273.9}, {"member": "Mg", "r²SCAN+rVV10": 214.8, "r²SCAN": 224.6, "PBEsol": 188.5, "LDA": 187.3, "HSE06": 216.0}, {"member": "Ca", "r²SCAN+rVV10": 240.6, "r²SCAN": 251.2, "PBEsol": 204.4, "LDA": 201.8, "HSE06": 242.5}, {"member": "Sr", "r²SCAN+rVV10": 278.4, "r²SCAN": 286.9, "PBEsol": 236.5, "LDA": 238.0, "HSE06": 275.6}, {"member": "Zn", "r²SCAN+rVV10": 272.2, "r²SCAN": 281.4, "PBEsol": 244.5, "LDA": 247.8, "HSE06": 271.4}], "agreement": {"margin": 2.0, "all methods": {"on_each_member's_sign": {"agree": 5, "disagree": 0}, "on_each_pair's_order": {"agree": 7, "disagree": 2, "too_close_to_tell": 1}}, "r²SCAN against r²SCAN+rVV10": {"on_each_member's_sign": {"agree": 5, "disagree": 0}, "on_each_pair's_order": {"agree": 9, "disagree": 0, "too_close_to_tell": 1}, "mean_difference": 9.04, "mean_absolute_difference_as_percent_of_the_mean_size": 3.5, "mean_absolute_difference_in_changes_between_members_as_percent_of_their_mean_size": 5.1}, "PBEsol against r²SCAN+rVV10": {"on_each_member's_sign": {"agree": 5, "disagree": 0}, "on_each_pair's_order": {"agree": 8, "disagree": 2}, "mean_difference": -32.0, "mean_absolute_difference_as_percent_of_the_mean_size": 12.5, "mean_absolute_difference_in_changes_between_members_as_percent_of_their_mean_size": 24.5}, "LDA against r²SCAN+rVV10": {"on_each_member's_sign": {"agree": 5, "disagree": 0}, "on_each_pair's_order": {"agree": 8, "disagree": 2}, "mean_difference": -31.2, "mean_absolute_difference_as_percent_of_the_mean_size": 12.2, "mean_absolute_difference_in_changes_between_members_as_percent_of_their_mean_size": 28.5}, "HSE06 against r²SCAN+rVV10": {"on_each_member's_sign": {"agree": 5, "disagree": 0}, "on_each_pair's_order": {"agree": 9, "disagree": 0, "too_close_to_tell": 1}, "mean_difference": -0.38, "mean_absolute_difference_as_percent_of_the_mean_size": 0.6, "mean_absolute_difference_in_changes_between_members_as_percent_of_their_mean_size": 7.4}}}, {"quantity": "the barrier on the lowest free path found, in meV per formula unit", "methods_and_checks": ["DFT, from structures that the learned potential PET-MAD proposed. Each semilocal functional has its own relaxations, and any other method is a single point on those of r²SCAN+rVV10. A barrier is its top over the starting state, so it leaves out the larger climb from any lower structure on the way. On a free path the rows of atoms needn't reverse in step, so its barrier depends on the cell's size. The main method is r²SCAN+rVV10. The other methods have only the saddle that is highest in the main one. Barriers have no measured values. The nearest checks against measurements follow, for r²SCAN+rVV10. The steepest slope of a uniform reversal's energy against its polarisation, in stress-free cells, against alloy films' coercive fields: 4.0 times as large on 9 values (mark 50%). This missed our marks. In clamped AlScN it's 6 times. Films switch by nuclei and moving walls. That slope's relative changes, against those of coercive fields: the changes are 39% off; 12 of 14 go the right way. This met our marks."], "members": [{"member": "Be", "r²SCAN+rVV10": 72.7, "r²SCAN": 68.7, "PBEsol": 72.4, "LDA": 75.2, "HSE06": 69.0}, {"member": "Mg", "r²SCAN+rVV10": 75.4, "r²SCAN": 72.0, "PBEsol": 72.8, "LDA": 75.8, "HSE06": 71.6}, {"member": "Ca", "r²SCAN+rVV10": 70.0, "r²SCAN": 67.2, "PBEsol": 67.6, "LDA": 70.3, "HSE06": 66.7}, {"member": "Sr", "r²SCAN+rVV10": 68.5, "r²SCAN": 64.2, "PBEsol": 68.3, "LDA": 71.4, "HSE06": 65.0}, {"member": "Zn", "r²SCAN+rVV10": 87.6, "r²SCAN": 83.9, "PBEsol": 84.3, "LDA": 88.5, "HSE06": 83.3}], "agreement": {"margin": 2.0, "all methods": {"on_each_member's_sign": {"agree": 5, "disagree": 0}, "on_each_pair's_order": {"agree": 7, "disagree": 0, "too_close_to_tell": 3}}, "r²SCAN against r²SCAN+rVV10": {"on_each_member's_sign": {"agree": 5, "disagree": 0}, "on_each_pair's_order": {"agree": 8, "disagree": 0, "too_close_to_tell": 2}, "mean_difference": -3.64, "mean_absolute_difference_as_percent_of_the_mean_size": 4.9, "mean_absolute_difference_in_changes_between_members_as_percent_of_their_mean_size": 8.3}, "PBEsol against r²SCAN+rVV10": {"on_each_member's_sign": {"agree": 5, "disagree": 0}, "on_each_pair's_order": {"agree": 8, "disagree": 0, "too_close_to_tell": 2}, "mean_difference": -1.76, "mean_absolute_difference_as_percent_of_the_mean_size": 2.4, "mean_absolute_difference_in_changes_between_members_as_percent_of_their_mean_size": 19.5}, "LDA against r²SCAN+rVV10": {"on_each_member's_sign": {"agree": 5, "disagree": 0}, "on_each_pair's_order": {"agree": 8, "disagree": 0, "too_close_to_tell": 2}, "mean_difference": 1.4, "mean_absolute_difference_as_percent_of_the_mean_size": 1.9, "mean_absolute_difference_in_changes_between_members_as_percent_of_their_mean_size": 16.7}, "HSE06 against r²SCAN+rVV10": {"on_each_member's_sign": {"agree": 5, "disagree": 0}, "on_each_pair's_order": {"agree": 9, "disagree": 0, "too_close_to_tell": 1}, "mean_difference": -3.72, "mean_absolute_difference_as_percent_of_the_mean_size": 5.0, "mean_absolute_difference_in_changes_between_members_as_percent_of_their_mean_size": 5.3}}}, {"quantity": "the polarisation that reverses by the layered hexagonal structure, in μC/cm²", "methods_and_checks": ["DFT, from structures that the learned potential PET-MAD proposed. Each semilocal functional has its own relaxations, and any other method is a single point on those of r²SCAN+rVV10. The nearest checks against measurements follow, for r²SCAN+rVV10. The polarisation, against the remanent one of AlScN, AlBN, AlYN, AlGdN, GaScN and ZnMgO films: 7% off on 15 values (mark 10%); the changes are 37% off; 6 of 6 go the right way. This met our marks."], "members": [{"member": "Be", "r²SCAN+rVV10": 133.2, "r²SCAN": 132.9, "PBEsol": 132.6, "LDA": 134.7}, {"member": "Mg", "r²SCAN+rVV10": 127.6, "r²SCAN": 127.4, "PBEsol": 126.8, "LDA": 128.9}, {"member": "Ca", "r²SCAN+rVV10": 122.7, "r²SCAN": 122.5, "PBEsol": 122.0, "LDA": 123.8}, {"member": "Sr", "r²SCAN+rVV10": 122.2, "r²SCAN": 121.8, "PBEsol": 121.5, "LDA": 123.5}, {"member": "Zn", "r²SCAN+rVV10": 130.3, "r²SCAN": 129.9, "PBEsol": 129.8, "LDA": 132.1}], "agreement": {"margin": 0.3, "all methods": {"on_each_member's_sign": {"agree": 5, "disagree": 0}, "on_each_pair's_order": {"agree": 9, "disagree": 0, "too_close_to_tell": 1}}, "r²SCAN against r²SCAN+rVV10": {"on_each_member's_sign": {"agree": 5, "disagree": 0}, "on_each_pair's_order": {"agree": 10, "disagree": 0}, "mean_difference": -0.3, "mean_absolute_difference_as_percent_of_the_mean_size": 0.2, "mean_absolute_difference_in_changes_between_members_as_percent_of_their_mean_size": 2.0}, "PBEsol against r²SCAN+rVV10": {"on_each_member's_sign": {"agree": 5, "disagree": 0}, "on_each_pair's_order": {"agree": 10, "disagree": 0}, "mean_difference": -0.66, "mean_absolute_difference_as_percent_of_the_mean_size": 0.5, "mean_absolute_difference_in_changes_between_members_as_percent_of_their_mean_size": 2.4}, "LDA against r²SCAN+rVV10": {"on_each_member's_sign": {"agree": 5, "disagree": 0}, "on_each_pair's_order": {"agree": 9, "disagree": 0, "too_close_to_tell": 1}, "mean_difference": 1.4, "mean_absolute_difference_as_percent_of_the_mean_size": 1.1, "mean_absolute_difference_in_changes_between_members_as_percent_of_their_mean_size": 5.4}}}]}